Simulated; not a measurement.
{"formula": "Li6Rh2O7", "space_group": "P-1", "property": "refractive index and optical absorption", "method": {"name": "r²SCAN by independent particles, moved to HSE06's gap, without excitons, local fields, phonons or spin–orbit coupling", "program": "dft", "known_error": "Our tests don't cover a spectrum that fails its checks."}, "notes": ["Coordinates of k are in the reciprocal axes of the conventional cell.", "The remaining notes are on the crystal's structure and ground state.", "r²SCAN can choose the wrong magnetic order, or give one to a crystal that really has none."], "caution": "Some of these results are doubtful; see the notes after them.", "structure": {"cell": {"a": 5.02, "b": 5.113, "c": 5.857, "alpha": 73.42, "beta": 88.79, "gamma": 76.95}, "sites": [["Li", "2i", 0.1434, 0.2928, 0.1755], ["Li", "2i", 0.1463, 0.3109, 0.6759], ["Li", "2i", 0.4172, 0.7272, 0.5586], ["Rh", "2i", 0.3597, 0.7615, 0.0645], ["O", "1a", 0, 0, 0], ["O", "2i", 0.2369, 0.5319, 0.3649], ["O", "2i", 0.2732, 0.5076, 0.8791], ["O", "2i", 0.4951, -0.0034, 0.2385]], "relaxed_in": "r²SCAN", "starting_structure": "a calculated one from the Open Quantum Materials Database"}, "values": {"refractive_index_at_589_nm": null, "onset_of_direct_absorption_at_1_per_μm_eV": null}, "ground_state": {"method": "r²SCAN", "program": "dft", "energy_above_hull_meV_per_atom": 23, "magnetic_order": "ferromagnetic", "kind_of_order_is_decided_in_this_method": false}, "notes_on_the_results": {"notes": ["The unshifted direct gap is under 0.15 eV. The dipoles grow as one over that gap, and a shift doesn't shrink them, so the absorption near the edge can be far too high. So none of the figures in these notes is given as a value.", "Optical spectrum by independent particles, in the DFT code with r²SCAN, without excitons, local fields, phonons or spin–orbit coupling. Every transition is moved up by 1.27 eV, which makes the least direct gap 1.41 eV, as in HSE06. The band gap in HSE06 is 1.30 eV, and without phonons nothing is absorbed between the two.", "The transition across r²SCAN's least direct gap, at the zone-boundary point k = (0, 0, 0.5), is weak: its Kane energy 2|p|²/m is 0.06 eV, as a mean over polarisations. No transition at that point up to 3.0 eV higher has a mean Kane energy of 1 eV. But absorption is strong just above that gap, from transitions at other k-points, so this one doesn't describe the edge, which is given no Kane energy.", "Averaged over polarisations, absorption reaches 1 per μm (10⁴ cm⁻¹) at 1.41 eV, which is 0.11 eV above the band gap of 1.30 eV, and 10 per μm at 1.46 eV. At 589 nm (2.10 eV) it is 50 per μm.", "Some polarisation reaches 1 per μm at 1.41 eV, and at 1.53 eV all of them do, a spread of 0.12 eV. The first polarisation lies nearly perpendicular to the bc plane and the last at 7° from c, 89° apart.", "Up to 8 eV, the mean ε₂, smoothed by 0.1 eV, has peaks of 20 at 1.8 eV, 2.8 at 4.2 eV and 8.2 at 6.6 eV.", "With the ions held, the mean permittivity is 9.06 in the static limit, for a long-wave index of 3.01 and a birefringence of 1.640. At 589 nm the mean refractive index is 1.87 (1.96 at 28° from a, 2.03 at 13° from b and 2.37 at 22° from c), with a birefringence of 0.412. That photon's energy lies above the direct gap, so the index there is the real part of a complex one, and can change fast with the wavelength. The mean index doesn't rise from 656 nm to 486, where it is 3.22 and 1.78, so it has no Abbe number.", "Sunlight (AM1.5G) offers 35.8 mA/cm² above the band gap of 1.30 eV, of which a film 500 nm thick on a mirror, with no reflection at its front, absorbs 32.1 by direct transitions. With only the radiative loss of a perfect absorber with that gap, the film's efficiency would be 29.7%.", "The shift exceeds the gap that it corrects, so the strength of the absorption near the edge is uncertain. In a magnet one shift for all transitions is crude, and those within an ion's own shell, which colour many such crystals, are missing.", "HSE06 can hold up moments and open a false gap in a compound of a 4d or 5d metal that is really a metal, as many ruthenates and molybdates are.", "The remaining notes are on the crystal's structure and ground state.", "The magnetic order is undecided, since the lowest states are too close to rank with confidence.", "Without a U, the gap in r²SCAN of a compound with moments on an open d shell can be several times too narrow.", "The ground state leaves out spin–orbit coupling, which is strong on Rh, and can change or remove the moments, and with them the order and any gap."]}, "run_times": {"this_property": ["HSE06 single point with band energies, 2 runs (15 atoms, 48 k-points, bands at 6 k-points, spin-polarised): 28 to 75 s each on 16 vCPUs.", "PBEsol+U single point, 6 runs (15 atoms, 18 k-points, spin-polarised): 4 to 10 s each on 4 vCPUs, summing to 43 s.", "PBEsol+U search for the lowest filling of the orbitals (15 atoms, 18 k-points, spin-polarised, light settings): 77 s on 4 vCPUs (Intel Xeon).", "r²SCAN single point with independent-particle optics (15 atoms, 320 k-points, 94 bands, k·p interpolation between the k-points, spin-polarised): 31 s on 16 vCPUs (AMD EPYC).", "r²SCAN single point with independent-particle optics (15 atoms, 320 k-points, 1 k-point for the optics, 28 empty bands, spin-polarised): 46 s on 16 vCPUs (Intel Xeon).", "Together these used 56 vCPU-minutes."]}}